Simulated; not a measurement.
{"formula": "Ca2ZnGa6", "space_group": "C2/m", "property": "plasma frequency and Fermi velocity", "method": {"name": "r²SCAN", "program": "The DFT code and BoltzTraP2 26.3.1", "known_error": "In our tests on 28 metals, its plasma frequencies missed the measured ones by 13% in the median and were mostly too high, most of all in the magnets Fe and FeSn, at 1.7 and 2.6 times the measured."}, "notes": ["BoltzTraP2 interpolated the bands from 2410 irreducible k-points. The sums over the Fermi surface are at 300 K, without spin–orbit coupling. The plasma frequency is Drude's, unscreened. All electrons are taken to have one mean free path λ, which isn't calculated. Correlations that make electrons heavier are left out."], "values": {"plasma_frequency_eV": 5.46, "rms_fermi_velocity_1e5_m_per_s": 8.45, "resistivity_times_mean_free_path_1e-16_ohm_m2": 15.0, "lowest_plasma_frequency_eV": 4.59, "highest_plasma_frequency_eV": 5.87, "resistivity_times_mean_free_path_along_best_axis_1e-16_ohm_m2": 13.0, "resistivity_times_mean_free_path_along_worst_axis_1e-16_ohm_m2": 19.0}, "structure": {"cell": {"a": 10.196, "b": 5.89, "c": 6.126, "beta": 106.37}, "sites": [["Ca", "4i", 0.3529, 0, 0.1483], ["Zn", "2a", 0, 0, 0], ["Ga", "4i", 0.1181, 0, 0.673], ["Ga", "8j", 0.1364, 0.2756, 0.335]], "relaxed_in": "r²SCAN", "starting_structure": "a calculated one from the Alexandria database"}, "ground_state": {"method": "r²SCAN", "program": "dft", "energy_above_hull_meV_per_atom": 113, "magnetic_order": "none"}, "notes_on_the_results": {"notes": ["The plasma frequency is 5.87 eV along b, 5.82 along a and 4.59 normal to the ab plane, with a root mean square of 5.46. On their own k-mesh, these sums have 0.31 states per eV and atom at the Fermi level.", "The resistivity times λ is 13.0 × 10⁻¹⁶ Ω m² along b, 14.2 at 4° from a and 19.0 at 4° from the normal to the ab plane, with a harmonic mean of 15.0."]}, "run_times": {"this_property": ["r²SCAN single point with band energies, 7 runs (9 atoms, 297 k-points): from 10 s (bands at 129 k-points) to 53 s (bands at 2,410 k-points) on 16 vCPUs (AMD EPYC), summing to 2.8 min.", "BoltzTraP2, band interpolation and Boltzmann transport, 4 runs (9 atoms, 5 bands): from 8 s (129 irreducible k-points) to 35 s (2,410 irreducible k-points) on 4 vCPUs (AMD EPYC), summing to 64 s.", "Together these used 49 vCPU-minutes."]}}